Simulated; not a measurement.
{"formula": "LiSrAl3N4", "space_group": "P-1", "property": "elastic stiffness", "method": {"name": "r²SCAN, from the stresses under strains of about 1% with the atoms relaxed, at 0 K", "program": "dft", "known_error": "In our tests of r²SCAN on semiconductors and insulators without moments, the bulk modulus was typically 6% from the measured one (167 crystals), and the shear modulus 4%, mostly too high (57)."}, "notes": ["The constants are the independent ones, in Voigt's notation, with x along a and y in the plane of a and b.", "The first three moduli are a polycrystal's, as Hill's means of Reuss's and Voigt's bounds, and they give the sound speeds and the Debye temperature. The hydrostatic bulk modulus is a single crystal's, in the limit of zero pressure. The minimum conductivity is Cahill's estimate of what vibrations alone would carry in the same solid fully disordered, at high temperature, and isn't the crystal's.", "An elastically stable crystal can still have unstable vibrations.", "The remaining notes are on the crystal's structure and ground state.", "The gap in r²SCAN is typically 20 to 30% too narrow, by our tests."], "structure": {"cell": {"a": 5.838, "b": 7.473, "c": 9.917, "alpha": 83.63, "beta": 76.83, "gamma": 79.59}, "sites": [["Li", "2i", 0.0313, 0.1738, 0.3881], ["Li", "2i", 0.2897, 0.3203, 0.8552], ["Sr", "2i", 0.4762, 0.1159, 0.1283], ["Sr", "2i", 0.4957, 0.366, 0.3727], ["Al", "2i", 0.031, 0.939, 0.1244], ["Al", "2i", 0.0524, 0.4543, 0.6232], ["Al", "2i", 0.0635, 0.7035, 0.8669], ["Al", "2i", 0.3216, 0.057, 0.6003], ["Al", "2i", 0.325, 0.5597, 0.1019], ["Al", "2i", 0.3318, 0.7915, 0.3525], ["N", "2i", 0.1144, 0.4171, 0.2202], ["N", "2i", 0.1263, 0.145, 0.9957], ["N", "2i", 0.1507, 0.6324, 0.4716], ["N", "2i", 0.1589, 0.9093, 0.7387], ["N", "2i", 0.3018, 0.7908, 0.1674], ["N", "2i", 0.331, 0.2952, 0.6438], ["N", "2i", 0.3373, 0.0228, 0.4117], ["N", "2i", 0.3488, 0.5686, 0.9075]], "relaxed_in": "r²SCAN", "starting_structure": "a calculated one from the Materials Project"}, "values": {"bulk_modulus_GPa": 139, "shear_modulus_GPa": 98.6, "young_modulus_GPa": 239, "poisson_ratio": 0.21, "elastically_stable": true, "elastic_constants_GPa": {"C11": 255, "C12": 83.6, "C13": 75.1, "C22": 257, "C23": 72.3, "C33": 282, "C44": 97.5, "C55": 101, "C66": 110, "C14": -1.2, "C15": 13.1, "C16": 0.4, "C24": 11.4, "C25": -0.3, "C26": 2.9, "C34": 10.4, "C35": -3.1, "C36": 3.2, "C45": 5.0, "C46": -1.8, "C56": -4.7}, "density_g_per_cm3": 3.72, "hydrostatic_bulk_modulus_GPa": 139, "bulk_modulus_bounds_GPa": [139, 140], "shear_modulus_bounds_GPa": [97.8, 99.3], "universal_anisotropy_index": 0.08, "bulk_over_shear_modulus": 1.41, "young_moduli_along_x_y_z_GPa": [216, 220, 249], "linear_compressibilities_along_x_y_z_per_TPa": [2.44, 2.48, 2.28], "longitudinal_sound_speed_km_per_s": 8.53, "transverse_sound_speed_km_per_s": 5.15, "mean_sound_speed_km_per_s": 5.69, "debye_temperature_K": 751, "minimum_lattice_thermal_conductivity_W_per_m_K": 2.1}, "measured": ["Measured: density 3.67 g/cm³ (Eu2+-activated phosphor)."], "ground_state": {"method": "r²SCAN", "program": "dft", "energy_above_hull_meV_per_atom": 0, "magnetic_order": "none"}, "run_times": {"this_property": ["r²SCAN relaxation in a fixed cell for the elastic constants, 10 runs (36 atoms, 60 k-points, 5 steps): 18 to 50 s each on 16 vCPUs, summing to 5.0 min.", "r²SCAN relaxation in a fixed cell for the elastic constants, 3 runs (36 atoms, 60 k-points): from 4 s (3 steps) to 4 s (5 steps) on one H100 GPU, summing to 12 s.", "Together these used 79 vCPU-minutes and 12 s of an H100."]}}